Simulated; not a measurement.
{"formula": "C8H8O2", "space_group": "P-1", "property": "spin–orbit splittings at the band edges", "method": {"name": "r²SCAN with spin–orbit coupling", "program": "dft", "known_error": "In our tests on 11 semiconductors with no atom heavier than tellurium, r²SCAN's split-off energies were typically 5% under the measured ones (in Carrier and Wei, arXiv:cond-mat/0403409), while its gaps are usually too narrow, and its spin splittings have had only one test against measurement (Sakano et al., arXiv:1205.3005)."}, "notes": ["The bands, and so the gap, were made self-consistent with spin–orbit coupling, with no atom moved.", "The crystal has an inversion, which with time reversal keeps every level twofold, so no band's spins are split.", "Coordinates of k are in the reciprocal axes of the conventional cell.", "The remaining notes are on the crystal's structure and ground state.", "In a crystal of molecules, the gap in r²SCAN+rVV10 was typically 35 to 45% narrower than by G₀W₀ in our tests."], "structure": {"cell": {"a": 7.12, "b": 7.224, "c": 7.805, "alpha": 95.94, "beta": 108.78, "gamma": 118.36}, "sites": [["C", "2i", 0.0841, 0.3862, 0.1583], ["C", "2i", 0.1653, 0.3133, 0.3244], ["C", "2i", 0.1892, 0.1326, 0.2985], ["C", "2i", 0.2185, 0.4235, 0.5076], ["C", "2i", 0.2634, 0.063, 0.4506], ["C", "2i", 0.2909, 0.3539, 0.6604], ["C", "2i", 0.3139, 0.1728, 0.6329], ["C", "2i", 0.3912, 0.0958, 0.7923], ["H", "2i", 0.105, 0.7287, 0.9301], ["H", "2i", 0.1141, 0.5494, 0.2047], ["H", "2i", 0.1515, 0.0476, 0.1574], ["H", "2i", 0.1747, 0.3908, 0.0678], ["H", "2i", 0.2072, 0.5678, 0.5313], ["H", "2i", 0.2838, 0.9242, 0.4305], ["H", "2i", 0.3332, 0.441, 0.8021], ["H", "2i", 0.4821, 0.1405, 0.0595], ["O", "2i", 0.4249, 0.9435, 0.7734], ["O", "2i", 0.4242, 0.2017, 0.9581]], "relaxed_in": "r²SCAN+rVV10", "starting_structure": "a measured one from the Crystallography Open Database"}, "values": {"r²SCAN_gap_without_the_coupling_eV": 3.34, "r²SCAN_gap_with_the_coupling_eV": 3.34, "valence_top_at": "near k = (−0.5, 0.5, 0.08)", "conduction_bottom_at": "zone-boundary point k = (0, 0.5, −0.5)", "valence_spin_splitting_meV": 0, "valence_spin_splitting_coefficient_α_eV_Å": 0, "conduction_spin_splitting_meV": 0, "conduction_spin_splitting_coefficient_α_eV_Å": 0}, "ground_state": {"method": "r²SCAN+rVV10", "program": "dft", "energy_above_hull_meV_per_atom": 134, "magnetic_order": "none"}, "notes_on_the_results": {"notes": ["Without the coupling, neither edge is a threefold level that lies clear of the other bands, so no split-off energy is given.", "The remaining notes are on the crystal's structure and ground state.", "Its volume ends 6% smaller than in the measured structure from which it began. The calculation leaves out thermal and zero-point expansion."]}, "run_times": {"this_property": ["r²SCAN single point, 2 runs (36 atoms): 5 s (36 k-points) and 11 s (144 k-points) on 16 vCPUs (AMD EPYC).", "r²SCAN single point with band energies, 3 runs (36 atoms, 36 k-points): from 7 s (bands at 30 k-points) to 11 s (bands at 67 k-points) on 16 vCPUs (AMD EPYC), summing to 29 s.", "r²SCAN+SOC single point with band energies (36 atoms, 36 k-points, with a search for the band edges over many further k-points): 15 s on 16 vCPUs (AMD EPYC).", "Together these used 16 vCPU-minutes."]}}